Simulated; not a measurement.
{"property": "adsorption energy", "adsorbate": "SiMe2(NMe2)2", "adsorbate_name": "bis(dimethylamino)dimethylsilane", "adsorbate_formula": "C6H18N2Si", "surface": "bare Rh(111)", "series": ["Adsorption of SiMe2(NMe2)2 on the close-packed faces of bare metals, changing the metal"], "definition": "The energy of the slab with one adsorbate, less those of the relaxed clean slab and the free adsorbate, so that a negative one means binding. It has no zero-point, thermal or spin–orbit term.", "method": "Plane-wave PAW DFT, with a dipole correction and Gaussian smearing of 0.2 eV, extrapolated to none. r²SCAN+rVV10 relaxed the slabs at a cutoff of 570 eV with a shifted 2×2 mesh, and their energies are single points with a Γ-centred 3×3 mesh. rev-vdW-DF2 and vdW-DF2 each relaxed the lowest structure and its references again, with no search of its own (so a looser form may be lower in it) and with the slab scaled to its own lattice, at 510 eV (570 for vdW-DF2). The free adsorbate is in a box, at Γ with 0.01 eV of smearing, relaxed from a conformer that the learned potential OrbMol chose. The DFT code's cutoffs are the middle of a smooth edge, and its single points have its search for lower electronic states. The slab's runs have no spin, though r²SCAN+rVV10 would lower the clean one's free energy at this smearing by 0.10 eV by making it magnetic, which is probably an artefact.", "slab": "The slab was cut from the bulk crystal, with 4 atomic layers. The lowest 2 are held at the bulk's places. Its cell has 64 Rh, and one adsorbate on one side, which is 1.01 per nm².", "search": "The learned potential PET-MAD with D3 and another learned potential proposed poses from 240 starts and 48 further moves. DFT took a few steps in 8 trials, and went on to relax 1. The search was for the whole molecule, and didn't look for its reactions, whose products may lie much lower. Starts were put in contact, so a barrier may lie between the gas and a structure here.", "known_errors": "Against 16 measured energies of NH₃ and small organic molecules on Cu, Ag, Au and Pt, r²SCAN+rVV10 failed our check. It missed them by 0.22 eV on average (31% of their mean), always binding too strongly, and changes between like cases by 0.22 eV (42%). The other methods' errors in the energies were 11% in rev-vdW-DF2, 34% in vdW-DF2 and 55% in RPBE (4 cases). None of those adsorbates had Si. Against the RPA on its own structures, on Cu, Ru, Mo and TiN, r²SCAN+rVV10 bound molecules more strongly by 0.42 eV on average (44%, in 38 cases), and atoms and radicals by 0.45 eV (12%, in 17). rev-vdW-DF2 did so by 21% and 13%. In 70 random cases, two searches that were at least as thorough as this one differed by over 0.05 eV in five (by up to 1.2 eV, or about 50%), and in a sixth only one of them found a minimum with the molecule whole. So a lower structure is missed in a few per cent or more. In 25 cases, 1.3 to 2 times the area moved the energy by 0.02 eV on average (1%), and 0.19 at most. On ten metallic faces two more held layers moved CO's and O's energies by 0.06 eV on average (2%), and by 0.13 at most.", "adsorption_energy_eV": {"r²SCAN+rVV10": -2.13, "rev-vdW-DF2": -1.69, "vdW-DF2": -0.99}, "agreement": "The 3 functionals agree on the sign. They span 1.14 eV, or 54% of r²SCAN+rVV10's value.", "log10_of_the_desorption_rate_per_s": {"about": "Only an estimate, which takes the binding energy for the barrier. Its prefactor of 1e16 per second is assumed, and could be off by two or three powers of ten. Each 0.1 eV of error in the energy is about another, and r²SCAN+rVV10 mostly binds too strongly, so the true rate is probably higher, and may lie outside the range. A reaction may come first.", "150 °C": {"r²SCAN+rVV10": -9, "range_over_the_functionals": [-9, 4]}, "300 °C": {"r²SCAN+rVV10": -3, "range_over_the_functionals": [-3, 7]}}, "in_r²SCAN+rVV10": {"geometry": {"about": "A bond here is a distance within 0.4 Å of the sum of two covalent radii, or 0.3 Å with H.", "binding": "2 of its N are each bonded to 1 Rh of the surface.", "bonds_to_the_surface": {"adsorbate N (which had bonds to 2 C and 1 Si) to surface Rh": {"ang": [2.23, 2.23], "bond_index_ICOBI": [0.3, 0.3]}}, "height_of_its_lowest_N_over_the_outermost_Rh_ang": 2.38, "its_most_changed_bonds_free_and_adsorbed_ang": {"Si–N": [[1.724, 1.802], [1.724, 1.8]], "C–N": [[1.445, 1.487], [1.448, 1.487], [1.445, 1.484], [1.448, 1.484]], "Si–C": [[1.871, 1.853], [1.871, 1.877]]}, "largest_move_in_the_slab_but_for_H_ang": {"Rh": 0.17}, "shortest_distance_to_its_periodic_images_ang": 3.56}, "parts_of_the_energy_eV": {"straining_the_slab": 0.23, "straining_the_adsorbate": 0.73, "between_its_periodic_images_without_the_slab": -0.01, "joining_the_two_in_those_shapes": -3.08}, "rVV10's_term_within_the_whole_eV": -1.04, "bader_charges_e": {"net_on_the_adsorbate's_atoms": 0.18, "at_its_closest_bonds_before_and_after": {"adsorbate N (which had bonds to 2 C and 1 Si)": [-1.53, -1.39], "surface Rh": [-0.06, 0.08]}}, "dipole_of_the_free_adsorbate_debye": 0.06, "work_function_clean_and_covered_eV": [5.23, 3.15], "d_band_centre_of_the_clean_site_from_the_fermi_level_eV": {"Rh": -1.91}, "structure": {"about": "In Å, from the slab's nearest atom, with z along the outward normal.", "cell_ang": [[10.714, 0.0, 0.0], [-5.357, 9.279, 0.0], [0.0, 0.0, 27.0]], "adsorbate": ["Si 1.36 -0.57 2.96", "C 1.35 -0.01 4.75", "H 0.48 -0.43 5.27", "H 2.24 -0.40 5.27", "H 1.33 1.07 4.89", "C 1.40 -2.43 3.01", "H 2.29 -2.75 3.55", "H 1.39 -2.95 2.04", "H 0.53 -2.79 3.57", "C 3.13 1.49 2.66", "N 2.86 0.10 2.22", "C 4.02 -0.71 2.67", "H 2.32 2.16 2.38", "H 3.30 1.54 3.74", "H 4.04 1.85 2.15", "H 4.93 -0.26 2.26", "H 3.94 -1.73 2.29", "H 4.10 -0.71 3.77", "C -0.51 1.41 2.68", "N -0.16 0.05 2.22", "C -1.28 -0.83 2.66", "H 0.28 2.12 2.43", "H -0.70 1.43 3.76", "H -1.43 1.73 2.17", "H -1.16 -1.84 2.27", "H -2.22 -0.43 2.26", "H -1.36 -0.86 3.76"], "nearest_atoms_of_the_slab": ["Rh 0.00 0.00 0.00", "Rh 2.71 0.00 0.00", "Rh 1.36 -2.34 -0.18", "Rh 4.04 2.33 -0.19", "Rh -1.34 2.34 -0.19", "Rh 5.39 0.00 -0.19", "Rh -1.33 -2.34 -0.19", "Rh -2.69 0.00 -0.19", "Rh 4.04 -2.34 -0.19", "Rh 1.35 2.34 -0.19", "Rh 2.69 -4.65 -0.18", "Rh 0.01 -4.65 -0.17", "Rh -4.00 2.32 -0.18", "Rh -4.00 -2.33 -0.18", "Rh 2.69 4.64 -0.17", "Rh 0.02 4.64 -0.18"]}}, "as_the_other_functionals_relaxed_it": {"rev-vdW-DF2": {"lattice_longer_by_percent": 0.6, "bond_from_its_N_to_Rh_ang": 2.26}, "vdW-DF2": {"lattice_longer_by_percent": 4.3, "bond_from_its_N_to_Rh_ang": 2.5}}, "orbital_levels_from_the_vacuum_eV": {"about": "An empty level within 1.2 eV of the vacuum is left out.", "r²SCAN+rVV10": {"free_adsorbate": {"highest_filled": -4.92}}}, "runs_below": "They are those on the slab with its adsorbate, and any that ran out of memory. The references' had like inputs, and are left out with their warnings. The first steps were stopped after six on purpose, which the DFT code can call a failure.", "run_times": ["relaxations with a learned potential, and not DFT (91 atoms): 23 s on one shared H100.", "search for poses with the learned potential PET-MAD-S 1.6.0 and D3 (91 atoms): 1,393 s on 16 vCPUs (AMD EPYC).", "r²SCAN+rVV10 first steps from several poses in the DFT code, 2 runs (91 atoms): 2,747 to 2,989 s each on 8 vCPUs (Intel Xeon).", "r²SCAN+rVV10 relaxation (91 atoms): 216 s on 8 vCPUs (Intel Xeon).", "r²SCAN+rVV10 single point (91 atoms): 739 s on 8 vCPUs (AMD EPYC).", "rev-vdW-DF2 relaxation (91 atoms): 640 s on 8 vCPUs (Intel Xeon).", "rev-vdW-DF2 single point (91 atoms): 515 s on 8 vCPUs (Intel Xeon).", "vdW-DF2 relaxation (91 atoms): 247 s on 8 vCPUs (AMD EPYC).", "vdW-DF2 single point (91 atoms): 105 s on 8 vCPUs (AMD EPYC)."]}